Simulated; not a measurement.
{"formula": "Y2Ni3Zn", "space_group": "P6_3/mmc", "property": "relaxed structure and formation energy", "method": {"name": "r²SCAN", "program": "dft", "known_error": "On alloys and other crystals with few anions or none in our tests, it missed measured formation enthalpies by 0.05 eV per atom and volumes by 1.5% on average. Its competing phases and elements may have used any of our builds. Put on one zero, their energies agreed within 0.13 meV per atom in nine of ten, but about one magnetic run in fifty ended in another state."}, "notes": ["A learned potential took the relaxation's first steps, and DFT finished it. No distortion of lower symmetry was looked for, except any that an order of spins or orbitals brings, so the crystal may be unstable against one.", "The hull is built from a list of measured and predicted phases of these elements, in the same method. Most of those were relaxed by a learned potential and then loosely by DFT, which in a few left the potential's cell as it was.", "In our tests the cohesive energies of 22 transition metals missed by 0.4 eV per atom on average, and a compound carries its elements' errors in proportion.", "The states at the Fermi level are averaged over about 0.1 eV.", "The formation energy is relative to hcp Y (ferromagnetic in r²SCAN, unlike the real metal; the moments lower that metal by about 40 meV per Y atom), ferromagnetic fcc Ni and hcp Zn.", "Our list of phases has no other structure of this formula, so none was compared."], "values": {"formation_energy_eV_per_atom": -0.372, "energy_above_hull_meV_per_atom": 44, "cohesive_energy_eV_per_atom": 4.32, "band_gap_eV": 0.0, "states_at_fermi_level_per_eV_per_atom": 0.55, "unenhanced_sommerfeld_coefficient_mJ_per_K2_per_mol_of_atoms": 1.31, "density_g_per_cm3": 7.3, "volume_Å3_per_atom": 15.89, "magnetic_order": "none", "dimensions_of_bonding": 3, "is_polar": false, "nearest_neighbours_Å": {"Ni–Zn": 2.53, "Y–Ni": 2.92}, "neighbours": {"Y": "9 Ni (3 at 2.92 and 6 at 3.03 Å), 3 Zn at 3.05 Å and 4 Y (1 at 3.08 and 3 at 3.16 Å)", "Ni": "2 Zn at 2.53 Å, 4 Ni (2 at 2.60 and 2 at 2.61 Å) and 6 Y (2 at 2.92 and 4 at 3.03 Å) [icosahedron]", "Zn": "6 Ni at 2.53 Å and 6 Y at 3.05 Å [icosahedron]"}, "lowest_mixture_of_other_formulas": [{"formula": "Y3Ni6Zn2", "space_group": "Im-3m", "share_of_atoms": 0.611, "formation_energy_eV_per_atom": -0.42, "structure_is_from": "Alexandria"}, {"formula": "Y2Ni2Zn", "space_group": "Immm", "share_of_atoms": 0.278, "formation_energy_eV_per_atom": -0.426, "structure_is_by_analogy": true}, {"formula": "YNi", "space_group": "Pnma", "share_of_atoms": 0.111, "formation_energy_eV_per_atom": -0.374, "structure_is_from": "the Materials Project"}], "energy_above_that_mixture_meV_per_atom": 44}, "structure": {"cell": {"a": 5.213, "c": 8.103}, "sites": [["Y", "4f", "1/3", "2/3", 0.0598], ["Ni", "6h", 0.8329, 0.6658, 0.25], ["Zn", "2a", 0, 0, 0]], "relaxed_in": "r²SCAN", "before_relaxation": {"source": "a calculated one from the Alexandria database", "space_group": "P6_3/mmc", "cell": {"a": 5.253, "c": 8.203}, "sites": [["Y", "4f", "1/3", "2/3", 0.0604], ["Ni", "6h", 0.832, 0.664, 0.25], ["Zn", "2a", 0, 0, 0]]}}, "notes_on_the_results": {"notes": ["No lower state came from starting with parallel or opposed spins."]}, "run_times": {"relaxation_and_ground_state": ["The learned potential PET-OMat, first guess at the structure, which DFT may not use (12 atoms): 10 s on 4 vCPUs (Intel Xeon).", "r²SCAN single point, 8 runs (12 atoms): from 10 s (245 k-points, light settings) to 27 s (245 k-points, spin-polarised, light settings) on 4 vCPUs (AMD EPYC), summing to 2.1 min.", "r²SCAN single point, 5 runs (spin-polarised, light settings): from 11 s (12 atoms, 245 k-points) to 27 s (24 atoms, 120 k-points) on 16 vCPUs, summing to 96 s.", "r²SCAN relaxation (12 atoms, 245 k-points, 6 steps): 6 s on 16 vCPUs (AMD EPYC).", "r²SCAN single point with band energies (12 atoms, 320 k-points, bands at 125 k-points): 11 s on 16 vCPUs (AMD EPYC).", "Together these used 39 vCPU-minutes."]}}